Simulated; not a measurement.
{"material": "amorphous Ti₃₉Si₃₇Hf₂₄ oxide", "family": "amorphous high-κ oxides", "design": {"base": "Ti", "second": "Hf", "second_percent": 24, "third": "Si", "third_percent": 37, "fourth": null, "fourth_percent": 0, "nitrogen": 0}, "nominal_atomic_percent": {"Hf": 8.0, "O": 66.67, "Si": 12.33, "Ti": 13.0}, "method": "One cell of this glass, which learned potentials quenched from the melt and DFT then relaxed. One cell's values scatter about the glass's. Springs kept the hot anions from pairing. So fast a quench leaves more disorder than a real glass has, and the composition may really crystallise or unmix. VASP then calculated the cells in r²SCAN+rVV10 at one k-point, without spin. A learned potential proposes how the ions follow a strain or a field, and directions in which it slides are pinned. That can leave one cell's modulus a fifth too high. The moduli are Voigt's averages, an upper bound. Neighbours are counted within 1.32 times the cation's usual distance to its three nearest anions, and their means are over the cations. The mean bond length averages each kind of bond's median. The formation energy is from the elements' crystals and molecules, with no correction. The electrons' responses are plain r²SCAN's. The spectrum is of independent electrons on a finer mesh, with the empty bands raised by HSE06's shift. Tauc's line is fitted where α is 30,000 to 200,000 per cm, and no gap is given where it ends well below the cells' lowest transitions. The index is at 633 nm, from ε∞ in a finite field, with that spectrum's dispersion.", "check_against_measurements": {"summary": "Against measurements on dense films and bulk glasses of oxides and oxynitrides, this method's mean error, and its root-mean-square error in a change, were: density 1% low and 5% (45 cases); Young's modulus 18% low and 21% (29 cases); index 1% high and 3% (34 cases); dielectric constant κ 3% low and 37% (76 cases); Tauc gap 13% low and 23% (31 cases, and 1 with no value). Over amorphous materials of all sorts, they were 1% high and 2% for 50 bond lengths, and 1% high and 13% for 53 coordination numbers. No formation energy or thermal conductivity was compared.", "properties": {"density": {"bar": "met", "least_change_taken_as_resolved": "12%"}, "Young's modulus": {"bar": "missed, with an error in a change of 21% (23% among films), against a bar of 11% and 64% for predicting no change", "least_change_taken_as_resolved": "26%"}, "refractive index": {"bar": "missed, with an error in a change of 4.1% among films, against a bar of 3.5% and 19% for predicting no change", "least_change_taken_as_resolved": "7%"}, "dielectric constant κ": {"bar": "missed, with an error in a change of 37% (45% among films), against a bar of 15% and 90% for predicting no change", "least_change_taken_as_resolved": "57%"}, "Tauc gap": {"bar": "missed, with an error in a change of 23%, against a bar of 9% and 39% for predicting no change", "least_change_taken_as_resolved": "26%"}, "mean bond length": {"bar": "missed, with an error in a change of 2.7% among films, against a bar of 2% and 22% for predicting no change", "least_change_taken_as_resolved": "4%"}, "mean coordination number": {"bar": "missed, with an error in a change of 13% (15% among films), against a bar of 10% and 69% for predicting no change", "least_change_taken_as_resolved": "17%"}}}, "atoms_in_the_cell": {"Hf": 8, "O": 66, "Si": 12, "Ti": 13}, "density_g_per_cm3": 4.851, "youngs_modulus_gpa": 121.384, "mean_coordination": 5.242, "mean_bond_length_angstrom": 1.916, "formation_energy_ev_per_atom": -3.241, "static_dielectric_constant": 15.967, "refractive_index": 2.02, "tauc_gap_ev": 4.056, "bulk_modulus_gpa": 91.439, "shear_modulus_gpa": 47.462, "electronic_dielectric_constant": 3.921, "hse06_gap_between_levels_at_gamma_ev": 4.007, "failures": [], "structure_from_the_learned_potential": {"cubic_cell_side_angstrom": 10.562, "positions_angstrom": {"Hf": [[2.551, 8.804, 8.623], [5.774, 9.441, 8.329], [3.972, 6.021, 7.063], [8.039, 1.754, 8.672], [10.424, 10.264, 9.975], [6.363, 3.063, 2.783], [8.794, 4.758, 0.434], [3.229, 3.179, 1.482]], "O": [[5.366, 3.757, 1.054], [1.797, 2.937, 8.545], [1.711, 0.077, 9.051], [3.747, 6.065, 4.923], [7.722, 6.991, 1.065], [2.674, 4.897, 0.486], [4.161, 10.207, 9.369], [5.203, 0.038, 6.81], [6.902, 9.706, 3.858], [7.283, 1.798, 4.029], [8.888, 9.245, 0.169], [2.594, 2.78, 5.074], [10.405, 4.189, 9.995], [5.891, 4.118, 4.471], [10.353, 5.84, 6.873], [8.984, 7.675, 7.429], [6.73, 7.989, 9.313], [7.289, 7.302, 4.983], [0.524, 0.185, 1.189], [8.693, 1.924, 6.786], [4.665, 2.275, 9.786], [9.588, 6.622, 10.061], [1.922, 2.003, 2.679], [3.129, 4.757, 2.973], [3.067, 7.994, 0.057], [10.161, 7.82, 1.903], [6.642, 3.189, 7.955], [10.194, 5.325, 2.132], [1.233, 10.443, 3.988], [4.376, 3.915, 6.451], [9.765, 6.908, 4.329], [10.108, 2.714, 1.954], [10.048, 1.734, 9.471], [0.333, 3.318, 6.626], [9.98, 2.201, 4.421], [5.103, 6.581, 0.344], [4.456, 5.001, 8.892], [2.882, 9.479, 2.192], [6.008, 5.821, 6.868], [2.168, 4.988, 6.594], [2.244, 6.61, 8.596], [0.418, 4.686, 4.453], [0.931, 8.376, 7.205], [4.061, 7.266, 2.537], [5.237, 9.287, 1.078], [3.924, 1.097, 1.289], [7.106, 5.354, 9.869], [3.467, 1.548, 7.484], [2.775, 9.592, 6.384], [4.027, 0.336, 4.437], [1.613, 6.914, 3.34], [9.017, 10.267, 8.258], [6.622, 1.005, 1.81], [8.007, 4.182, 2.372], [4.33, 7.924, 7.894], [0.656, 8.43, 9.607], [4.383, 2.622, 3.191], [9.025, 0.195, 2.786], [1.858, 2.312, 0.171], [6.661, 0.43, 9.427], [8.206, 4.744, 5.665], [7.221, 9.288, 6.573], [0.638, 0.908, 6.464], [9.661, 9.524, 5.684], [7.713, 3.046, 10.254], [5.0, 8.61, 5.249]], "Si": [[7.505, 0.462, 3.155], [6.601, 8.725, 5.087], [9.147, 7.759, 0.644], [3.856, 8.45, 1.43], [0.665, 4.783, 6.028], [0.681, 2.865, 9.734], [3.116, 6.342, 3.441], [4.216, 9.982, 5.731], [0.053, 6.682, 2.96], [10.091, 2.034, 6.028], [8.812, 9.256, 7.023], [6.595, 6.831, 10.395]], "Ti": [[3.447, 6.108, 10.095], [8.743, 6.474, 5.73], [5.397, 0.418, 0.445], [0.15, 7.135, 8.34], [6.488, 4.241, 6.332], [3.947, 3.892, 4.505], [9.693, 3.774, 3.277], [5.829, 3.769, 9.74], [2.982, 0.526, 2.988], [2.661, 3.009, 6.831], [3.064, 1.401, 9.202], [0.114, 0.996, 2.697], [0.939, 9.878, 5.714]]}}, "structure_relaxed_by_dft": {"cubic_cell_side_angstrom": 10.563, "positions_angstrom": {"Hf": [[2.555, 8.804, 8.609], [5.779, 9.438, 8.337], [3.959, 6.016, 7.071], [8.039, 1.757, 8.684], [10.432, 10.265, 9.965], [6.352, 3.066, 2.782], [8.797, 4.739, 0.438], [3.227, 3.187, 1.479]], "O": [[5.353, 3.739, 1.046], [1.814, 2.96, 8.542], [1.716, 0.071, 9.055], [3.747, 6.067, 4.932], [7.718, 6.991, 1.077], [2.66, 4.895, 0.478], [4.161, 10.212, 9.36], [5.218, 0.044, 6.823], [6.896, 9.716, 3.867], [7.284, 1.812, 4.033], [8.896, 9.251, 0.168], [2.58, 2.791, 5.057], [10.416, 4.197, 9.992], [5.882, 4.123, 4.472], [10.345, 5.841, 6.873], [8.984, 7.683, 7.433], [6.752, 7.981, 9.31], [7.291, 7.3, 4.996], [0.534, 0.179, 1.184], [8.695, 1.924, 6.792], [4.671, 2.256, 9.765], [9.577, 6.627, 10.059], [1.922, 2.01, 2.672], [3.147, 4.759, 2.968], [3.056, 8.008, 0.059], [10.167, 7.819, 1.903], [6.638, 3.191, 7.976], [10.189, 5.32, 2.131], [1.233, 10.461, 3.99], [4.362, 3.904, 6.459], [9.764, 6.911, 4.335], [10.113, 2.71, 1.935], [10.063, 1.735, 9.462], [0.333, 3.316, 6.632], [9.994, 2.199, 4.422], [5.098, 6.588, 0.332], [4.464, 4.993, 8.901], [2.891, 9.501, 2.212], [6.0, 5.81, 6.86], [2.166, 4.989, 6.591], [2.276, 6.609, 8.588], [0.395, 4.681, 4.459], [0.922, 8.381, 7.202], [4.056, 7.273, 2.531], [5.229, 9.298, 1.059], [3.928, 1.113, 1.285], [7.101, 5.341, 9.886], [3.445, 1.521, 7.457], [2.778, 9.596, 6.4], [4.035, 0.356, 4.457], [1.611, 6.902, 3.351], [9.017, 10.275, 8.262], [6.619, 1.012, 1.817], [8.011, 4.162, 2.364], [4.339, 7.921, 7.896], [0.663, 8.419, 9.591], [4.372, 2.614, 3.194], [9.024, 0.201, 2.787], [1.873, 2.303, 0.158], [6.667, 0.432, 9.435], [8.194, 4.732, 5.684], [7.22, 9.289, 6.577], [0.652, 0.906, 6.469], [9.667, 9.542, 5.685], [7.74, 3.038, 10.261], [4.995, 8.614, 5.257]], "Si": [[7.501, 0.469, 3.158], [6.598, 8.726, 5.091], [9.141, 7.763, 0.651], [3.848, 8.467, 1.431], [0.664, 4.782, 6.034], [0.689, 2.87, 9.732], [3.122, 6.342, 3.445], [4.22, 9.995, 5.747], [0.049, 6.679, 2.964], [10.096, 2.027, 6.033], [8.812, 9.268, 7.023], [6.599, 6.829, 10.399]], "Ti": [[3.44, 6.117, 10.099], [8.737, 6.464, 5.734], [5.4, 0.434, 0.439], [0.119, 7.138, 8.345], [6.481, 4.229, 6.333], [3.947, 3.895, 4.512], [9.698, 3.76, 3.271], [5.814, 3.777, 9.719], [3.006, 0.556, 2.998], [2.653, 2.986, 6.825], [3.065, 1.396, 9.199], [0.12, 0.985, 2.692], [0.948, 9.872, 5.709]]}}, "run_times": ["melt and quench on the learned potential PET-MAD-S 1.6, 6 runs (99 to 102 atoms): 3,396 to 4,796 s each on 4 vCPUs (Intel Xeon).", "r²SCAN+rVV10 relaxation in VASP, 6 runs (99 to 102 atoms): 335 to 1,222 s each on 16 vCPUs (Intel Xeon).", "r²SCAN response to a field in VASP, 4 runs (99 to 102 atoms): 822 to 1,012 s each on 16 vCPUs (Intel Xeon).", "r²SCAN+rVV10 force constants in VASP, 4 runs (99 to 102 atoms): 619 to 1,031 s each on 16 vCPUs (AMD EPYC, Intel Xeon).", "r²SCAN+rVV10 elastic constants in VASP, 5 runs (99 to 102 atoms): 996 to 2,788 s each on 16 vCPUs (AMD EPYC, Intel Xeon).", "HSE06 levels in VASP, 4 runs (99 to 102 atoms): 132 to 606 s each on 16 vCPUs (AMD EPYC, Intel Xeon).", "r²SCAN optical spectrum in VASP, 4 runs (99 to 102 atoms): 446 to 1,580 s each on 16 vCPUs (AMD EPYC, Intel Xeon).", "r²SCAN+rVV10 elastic constants in VASP, with no result: 1,642 s on 16 vCPUs (AMD EPYC)."]}